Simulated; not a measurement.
{"formula": "Ag4BeF6", "space_group": "Cc", "property": "effective masses", "method": {"name": "r²SCAN without spin–orbit coupling or phonons, as the bare bands' conductivity masses, averaged over each edge's carriers at 300 K", "program": "The DFT code and BoltzTraP2 26.3.1"}, "notes": ["A carrier's mass is the harmonic mean over directions.", "The distance to the next band is the least at one k-point, among the states within 0.1 eV of the edge.", "The remaining notes are on the crystal's structure and ground state.", "r²SCAN puts Cu's and Ag's filled d levels too high, so such a compound's gap is typically 1 to 2 eV too narrow, and can close."], "caution": "Some of these results are doubtful; see the notes after them.", "structure": {"cell": {"a": 8.758, "b": 6.757, "c": 10.6, "beta": 107.5}, "sites": [["Ag", "4a", 0, 0.1125, 0], ["Ag", "4a", 0.074, 0.3053, 0.2645], ["Ag", "4a", 0.26, 0.3374, 0.6277], ["Ag", "4a", 0.3098, 0.1296, 0.8812], ["Be", "4a", 0.423, 0.2286, 0.1863], ["F", "4a", 0.0389, 0.0931, 0.6966], ["F", "4a", 0.1723, 0.1409, 0.455], ["F", "4a", 0.2513, 0.2905, 0.1056], ["F", "4a", 0.2898, 0.4565, 0.8376], ["F", "4a", 0.432, 0.1525, 0.3256], ["F", "4a", 0.4775, 0.056, 0.111]], "relaxed_in": "r²SCAN", "starting_structure": "a calculated one from the Alexandria database"}, "values": {"electron_mass_mₑ": 0.63, "electron_masses_by_direction_mₑ": {"at 5° from the normal to the ab plane": 0.53, "along b": 0.59, "at 5° from a": 0.84}, "electron_density_of_states_mass_mₑ": 0.64, "effective_density_of_conduction_states_at_300_K_per_cm3": 1.3e+19, "conduction_bottom_at": "Γ", "distance_to_the_next_conduction_band_eV": 1.34, "hole_mass_mₑ": 7.0, "hole_masses_by_direction_mₑ": {"at 18° from the normal to the ab plane": 3.6, "along b": 8.6, "at 18° from a": 26}, "hole_density_of_states_mass_mₑ": 11, "effective_density_of_valence_states_at_300_K_per_cm3": 9.2e+20, "valence_top_at": "Γ", "distance_to_the_next_valence_band_eV": 0.0}, "ground_state": {"method": "r²SCAN", "program": "dft", "energy_above_hull_meV_per_atom": 16, "magnetic_order": "none"}, "notes_on_the_results": {"notes": ["The gap of these bands, 1.07 eV, is well under HSE06's with spin–orbit coupling, 2.29, so their edges may be other states than the real ones, or have other shapes."], "on_the_method": {"known_error": "We have no test on bands as narrow as its holes', whose masses depend strongly on the functional, and whose real carriers often hop as small polarons."}}, "run_times": {"this_property": ["r²SCAN single point with band energies, 5 runs (22 atoms, 36 k-points): from 25 s (bands at 57 k-points) to 73 s (bands at 320 k-points) on 16 vCPUs (Intel Xeon), summing to 4.8 min.", "r²SCAN single point with band energies (22 atoms, 36 k-points, bands at 5 k-points): 32 s on 4 vCPUs (Intel Xeon).", "BoltzTraP2, band interpolation and Boltzmann transport (22 atoms, 8 bands, 574 irreducible k-points): 38 s on 4 vCPUs (AMD EPYC).", "Together these used 81 vCPU-minutes."]}}